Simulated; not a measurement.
{"formula": "La2RuIn", "space_group": "Cmcm", "property": "Bader charges", "method": {"name": "r²SCAN, with Bader's analysis of the density", "program": "our DFT code", "known_error": "In our tests on over 100 crystals, our DFT code's and VASP's mean charges of an element differed by 0.01 e in the median, and by about 0.3 e at most, in perchlorates, where our DFT code's match a calculation with all the electrons."}, "notes": ["A Bader charge is not an oxidation state: in a salt it's usually smaller, and in an alloy it also counts how the atoms share the space.", "Our own script averages the atoms' charges, and gives any maximum of the density on a bond between two like atoms of a non-metal or metalloid to those atoms.", "Electrons between the atoms, as in an electride, count as an atom's unless the density has a maximum there."], "values": {"mean_charges_e": {"La": 1.17, "Ru": -1.62, "In": -0.72}, "mean_basin_volumes_Å3": {"La": 25.7, "Ru": 29.3, "In": 34.6}}, "structure": {"cell": {"a": 4.023, "b": 15.544, "c": 7.384}, "sites": [["La", "8f", 0, 0.1445, 0.0038], ["Ru", "4c", 0, 0.6841, 0.25], ["In", "4c", 0, 0.506, 0.25]], "relaxed_in": "r²SCAN", "starting_structure": "a calculated one from the Alexandria database"}, "ground_state": {"method": "r²SCAN", "program": "our DFT code", "energy_above_hull_meV_per_atom": 74, "magnetic_order": "none"}, "notes_on_the_results": {"notes": ["The remaining notes are on the crystal's structure and ground state.", "Another structure of this formula, one built by analogy with a form of Ce₂RuAl, in space group P6_3cm, lies 49 meV per atom below the crystal."]}, "run_times": {"this_property": ["Our DFT code, r²SCAN single point with Bader charges (8 atoms, 400 k-points): 49 s on 4 vCPUs (Intel Xeon)."]}}